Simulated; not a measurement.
{"formula": "Ca2SnO4", "space_group": "Pbam", "property": "doping limits", "method": {"name": "r²SCAN supercells of the charged native defects, at one k-point, corrected for their size, and set against HSE06's band edges, with the energies of some that come near setting a limit from a larger supercell of 224 atoms", "program": "VASP 6.6.1, with our DFT code for the band edges and the permittivity, and pydefect 0.10.1 for the correction", "known_error": "Where two crystals' limits differed by 0.75 eV or more, the one with the lower value had reached the higher measured carrier density in 26 of 26 p-type pairs, mostly against three oxides, and 36 of 47 n-type ones, and in wide gaps the limits can be too hopeful by 0.7 eV or more."}, "notes": ["The limits are from vacancies of Ca, Sn and O; interstitial Ca, Sn and O; the antisites O on Ca, O on Sn, Ca on O, Sn on O, Sn on Ca and Ca on Sn. Net charges are in brackets, with any spin. With its electrons paired, each is taken at its usual charges, or, if it has none, at growing charges of both signs, up to one that is too great for it, and beyond 4 only as far as its ions' full charges lead. Unpaired electrons are tried where one of those states has a level for them. A listed state needn't be the defect's stable one anywhere in the gap, and at a high charge may include carriers that the host traps beside it. The supercell has 84 atoms, and its images lie 11.3 Å apart. There, at one mean-value k-point, away from Γ, VASP relaxed 112 defect structures with PBEsol, and then, with r²SCAN, each defect's best at each charge that it held. A relaxation stops, often at its first step in the second functional, once it is predicted to gain under 4 meV more in the first or 8 meV in the second, and that gain is counted. One that runs out of steps may have up to 50 meV left. The size correction (after Kumagai and Oba) uses a static permittivity of 10.6 to 12.8 by axis.", "A limit is the Fermi level at which the first of these native defects costs nothing, and says nothing of whether a dopant dissolves or is shallow.", "The remaining notes are on the crystal's structure and ground state.", "The gap in r²SCAN is typically 20 to 30% too narrow, by our tests."], "caution": "Some of these results are doubtful; see the notes after them.", "values": {"host_band_gap_eV": 4.5, "p_type_limit_above_valence_band_eV": 1.24, "n_type_limit_below_conduction_band_eV": 0.17, "growth_for_these_limits": "the best for each doping"}, "structure": {"cell": {"a": 5.743, "b": 9.717, "c": 3.266}, "sites": [["Ca", "4g", 0.0702, 0.3184, 0], ["Sn", "2b", 0, 0, 0.5], ["O", "4g", 0.2274, 0.0483, 0], ["O", "4h", 0.1357, 0.8073, 0.5]], "relaxed_in": "r²SCAN", "starting_structure": "a measured one from the Crystallography Open Database"}, "ground_state": {"method": "r²SCAN", "program": "our DFT code", "energy_above_hull_meV_per_atom": 0, "magnetic_order": "none"}, "notes_on_the_results": {"notes": ["Aligned by the mean electrostatic potential, HSE06's valence-band top lies 0.72 eV below r²SCAN's, and its conduction-band bottom 0.25 eV above r²SCAN's, whose gap is 3.52 eV with the supercell's settings. These values leave out spin–orbit coupling, which hardly changes the ground state's gap. The chemical potentials are bounded by the crystal's competing phases, calculated in our DFT code with r²SCAN at 0 K, and by O₂ at 1000 K and 1 bar, with free energies from CODATA and the NIST-JANAF tables. Any lower form of its own formula is ignored.", "With r²SCAN, VASP also relaxed the defects that come within 0.2 eV of setting a limit in a larger supercell, of 224 atoms whose images lie 15.0 Å apart, and corrected them likewise. That changed their energies by +0.04 eV for Sn on Ca (2+), −0.03 eV for the Ca vacancy (2−) and 0.00 eV for Ca on Sn (2−). The results include those changes, while the structures and the other defects' energies are the first cell's. The first cell alone gave a p-type limit of 1.26 eV and an n-type limit of 0.16 eV. In our tests, doubling the cell once more moved such defects' pinning levels by 0.03 eV on average, either way, and by 0.16 at most.", "p-type limit: 1.24 eV, counted from the valence-band top into the gap. With the Fermi level there, Sn on Ca (2+) costs nothing. This is in the growth that favours p-type doping most, with chemical potentials, counted from the elements at 0 K, of −5.34 eV for Ca, −4.05 eV for Sn and −1.10 eV for O, in equilibrium with O₂ gas at 1000 K and 1 bar and solid CaO from the Materials Project.", "In that growth, with the Fermi level at the valence-band top, the formation energies, in the order in which the donors would pin it, are −2.47 eV for Sn on Ca (2+), −1.72 eV for the O vacancy (2+), −1.66 eV for interstitial Sn (4+), −0.36 eV for Ca on O (4+), 0.02 eV for interstitial Ca (2+), 0.42 eV for Sn on O (6+), 1.54 eV for Sn on O (5+, spin 1/2), 0.97 eV for interstitial Sn (3+, spin 1/2), 1.94 eV for Sn on O (4+), 1.78 eV for Ca on O (3+, spin 1/2), 0.93 eV for Sn on Ca (+, spin 1/2), 1.03 eV for the O vacancy (+, spin 1/2), 3.72 eV for Sn on O (3+, spin 1/2), 3.73 eV for interstitial Sn (2+), 4.27 eV for Ca on O (2+), 4.61 eV for O on Ca (2+, spin 1), 5.73 eV for O on Sn (2+, spin 2), 6.19 eV for Sn on O (2+), 4.44 eV for O on Ca (+, spin 1/2), 6.33 eV for O on Sn (+, spin 3/2) and 7.18 eV for interstitial Sn (+, spin 1/2). Where a defect costs more at a greater charge, by these energies it never takes that charge with the Fermi level in the gap. Sn on Ca (2+) has 7 O at 2.13 to 2.76 Å, where Ca had 7 O at 2.35 to 2.78 Å.", "n-type limit: 0.17 eV, counted from the conduction-band bottom into the gap. With the Fermi level there, the Ca vacancy (2−) and Ca on Sn (2−) cost nothing. This is in the growth that favours n-type doping most, with chemical potentials, counted from the elements at 0 K, of −3.60 eV for Ca, 0.00 eV for Sn and −2.98 eV for O, in equilibrium with elemental Sn.", "In that growth, with the Fermi level at the conduction-band bottom, the formation energies, in the order in which the acceptors would pin it, are −0.34 eV for the Ca vacancy (2−), −0.34 eV for Ca on Sn (2−), 0.48 eV for interstitial O (2−), 1.02 eV for O on Ca (4−), 2.25 eV for the Sn vacancy (4−), 2.43 eV for O on Ca (3−, spin 1/2), 5.88 eV for O on Sn (4−), 7.40 eV for Sn on O (4−), 4.42 eV for O on Ca (2−), 2.25 eV for interstitial O (−, spin 1/2), 2.27 eV for Ca on Sn (−, spin 1/2), 6.88 eV for O on Sn (3−, spin 1/2), 6.00 eV for Sn on O (2−), 3.61 eV for the Ca vacancy (−, spin 1/2), 8.41 eV for Ca on O (2−), 8.62 eV for O on Sn (2−), 6.27 eV for O on Ca (−, spin 1/2), 6.30 eV for Sn on O (−, spin 1/2), 7.96 eV for Ca on O (−, spin 1/2) and 10.68 eV for O on Sn (−, spin 1/2). Where a defect costs more at a greater charge, by these energies it never takes that charge with the Fermi level in the gap. For the Sn vacancy (3−) and O on Sn (6−) there is only a rough estimate from PBEsol, by which each would pin the Fermi level later. Around the Ca vacancy (2−), its 7 nearest O (at first 2.35 to 2.78 Å away) move about 0.15 Å outwards.", "HSE06 often falls short in a gap this wide. DD-RSH-CAM, a hybrid whose exact exchange follows the crystal's screening in r²SCAN, puts the band edges 5.9 eV apart, by our DFT code and without spin–orbit coupling. In oxides that is often 0.5 eV or more too wide. With its edges in place of HSE06's, the same defects would give a p-type limit of 2.20 eV and an n-type limit of 0.57 eV. In our tests on four oxides and nitrides, published n-type limits lay within about 0.2 eV of DD-RSH-CAM's, and three p-type ones between the two hybrids'.", "O on Ca (4+), O on Ca (3+), O on Sn (4+) and O on Sn (3+) are left out, since each doesn't hold that charge here, and takes electrons from the valence band or from distant atoms. Ca on O (4−), Ca on O (3−) and Sn on O (3−) are left out, since each doesn't hold that charge here, and gives electrons to the conduction band or to distant atoms. Whether a defect holds a charge was tested only in PBEsol or r²SCAN, so a state that is left out might be held with the Fermi level between r²SCAN's band edge and HSE06's. The n-type limit lies beyond r²SCAN's own band edge, so such a state could pin the Fermi level sooner. A hole or an electron in a wide orbital that is made of a band's own states is taken to move with that band's edge from r²SCAN to HSE06. The formation energies above include that change, which is 0.72 eV for O on Ca (2+, spin 1) and 0.72 eV for the Ca vacancy (−, spin 1/2)."]}, "run_times": {"this_property": ["Our DFT code, r²SCAN single point (14 atoms, 60 k-points): 6 s on 4 vCPUs (Intel Xeon 6975P-C).", "Our DFT code, HSE06 single point with band energies (14 atoms, 30 k-points, bands at 7 k-points): 50 s on 16 vCPUs (AMD EPYC).", "Our DFT code, r²SCAN single point with band energies (14 atoms, 135 k-points, bands at 4 k-points): 12 s on 4 vCPUs (AMD EPYC).", "Our DFT code, r²SCAN DFPT Γ-point phonons, permittivity and Born charges with their ground state (14 atoms, 60 k-points, further k-points of its own for the field's response): 73 s on 4 vCPUs (Intel Xeon).", "pydefect, finite-size charge corrections, 160 runs: 2 to 4 s each on 4 vCPUs, summing to 5.8 min.", "Our DFT code, r²SCAN DFPT permittivity and Born charges with their ground state (14 atoms, 60 k-points, further k-points of its own for the field's response): 21 s on 16 vCPUs (Intel Xeon).", "Our DFT code, RPA@r²SCAN dielectric matrix at one q-point with its ground state (14 atoms, 4 k-points, 760 empty bands, 150 eV screening cutoff): 17 s on 16 vCPUs (AMD EPYC).", "Our DFT code, DD-RSH-CAM single point (14 atoms, 30 k-points): 34 s on 16 vCPUs (AMD EPYC).", "Our DFT code, DD-RSH-CAM's screened stand-in single point with band energies (14 atoms, 30 k-points, bands at 7 k-points): 59 s on 16 vCPUs (AMD EPYC).", "Its runs, timed or not, include those on the perfect crystal, and any on an element, but not those behind its hull of competing phases."]}}